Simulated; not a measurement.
{"material": "amorphous Y₀.₇Hf₀.₃O₁.₂N₀.₃ on GaN", "family": "amorphous insulators on GaN and silicon carbide", "design": {"channel": "GaN", "host": "Y", "guest": "Hf", "share": 0.3, "nitrogen": 0.2}, "what": "one periodic stack of amorphous Y₀.₇Hf₀.₃O₁.₂N₀.₃ and GaN(0001), with two interfaces", "formula": "Ga120Hf13Y30H18N134O59", "method": "Quenched from the melt with the learned potential PET-MAD, and partly relaxed in r²SCAN with the channel's inner planes held. The barriers use this stack's line-up, HSE06 edges for the channel, and dielectric-dependent PBE0 edges for the vibrating glass. The channel is two mirrored halves, whose backs are capped with hydrogen and face each other across a gap.", "check_against_measurements": {"summary": "Barriers for holes were compared with 18 photoemission values from three groups, mostly of simple oxides on GaN. A change of insulator within one group's values was 0.63 eV off, against 1.03 eV for predicting no change, but among the metal oxides alone it was hardly better than predicting no change. Barriers for electrons failed the same check (1.6 eV off, no better than no change), and oxynitrides, the interface's own dipole and the other properties are unchecked.", "properties": {"barrier for holes": {"bar": "missed, with an error in a change of 0.63 eV, where 0.5 was allowed and predicting no change gives 1.03", "least_change_taken_as_resolved": "0.65 eV"}}, "failed": {"barrier for electrons": "an error in a change of 1.63 eV, against a bar of 0.50 and 1.60 for predicting no change"}}, "known_limit": "Against 12 measured cases on GaN and SiC, ten of this method's conduction edges were within about 0.8 eV, as often high as low. MgO's was about 3 eV too low, and that of an oxide of Al and Ti 1.5 eV too high. So a change in the barrier for electrons between insulators was no better than predicting none.", "caveats": ["By our own rule, a cell is partly crystallised if its cations' strongest Bragg peak is over half a perfect crystal's. Glassy ones have 0.15 to 0.4 of it, and some lie between.", "The hybrid's gaps of these glasses can miss those of real films by about 2 eV either way. Silica's is 9.9 eV against a measured 8.9 (Afanas'ev and Stesmans, 2000), and MgO's barriers on GaN are 2.3 eV for holes and 0.1 for electrons, against a measured 1.2 and 2.8 (Supardan and colleagues, 2019)."], "quench_ps": 13.8, "partly_crystallised": false, "strongest_bragg_peak_of_the_cations": 0.247, "barriers_ev": {"electrons": 1.11, "holes": 0.171}, "r2scan_gap_at_one_k_point_ev": 1.843, "largest_force_left_ev_angstrom": 0.16, "structure_from_learned_potential": {"lattice_angstrom": [[9.567, 5.524, 0.0], [-9.567, 5.524, 0.0], [0.0, 0.0, 48.081]], "sites_fractional": [["Ga", 0.0022, 0.4943, 0.5833], ["Ga", 0.1623, 0.8325, 0.5804], ["Ga", 0.0001, 0.0006, 0.5845], ["Ga", 0.1709, 0.3341, 0.588], ["Ga", 0.3311, 0.6683, 0.5792], ["Ga", 0.3314, 0.162, 0.5854], ["Ga", 0.5036, 0.495, 0.5818], ["Ga", 0.6658, 0.8305, 0.5831], ["Ga", 0.507, 0.0043, 0.5815], ["Ga", 0.6658, 0.3276, 0.5831], ["Ga", 0.8345, 0.6678, 0.5828], ["Ga", 0.8376, 0.1665, 0.586], ["N", 0.1618, 0.6644, 0.5689], ["N", 0.3355, 0.9991, 0.5701], ["N", 0.1677, 0.1668, 0.5716], ["N", 0.3353, 0.4997, 0.5708], ["N", 0.5024, 0.8351, 0.5691], ["N", 0.4987, 0.326, 0.5701], ["N", 0.6674, 0.6653, 0.5696], ["N", 0.833, 0.9981, 0.5709], ["N", 0.6732, 0.1672, 0.5697], ["N", 0.8335, 0.4971, 0.571], ["N", 0.9984, 0.8358, 0.5693], ["N", 0.0041, 0.3294, 0.5706], ["Ga", 0.165, 0.6657, 0.5285], ["Ga", 0.334, 0.0009, 0.5294], ["Ga", 0.1668, 0.1671, 0.5307], ["Ga", 0.3325, 0.498, 0.5297], ["Ga", 0.5013, 0.8342, 0.5287], ["Ga", 0.4996, 0.3314, 0.5295], ["Ga", 0.6668, 0.6667, 0.5292], ["Ga", 0.8337, 0.0003, 0.5301], ["Ga", 0.6688, 0.1673, 0.5293], ["Ga", 0.8335, 0.4995, 0.5299], ["Ga", 0.9991, 0.8342, 0.529], ["Ga", 0.0007, 0.3319, 0.5303], ["N", 0.0, 0.5, 0.5162], ["N", 0.1667, 0.8333, 0.5162], ["N", 0.0, 0.0, 0.5162], ["N", 0.1667, 0.3333, 0.5162], ["N", 0.3333, 0.6667, 0.5162], ["N", 0.3333, 0.1667, 0.5162], ["N", 0.5, 0.5, 0.5162], ["N", 0.6667, 0.8333, 0.5162], ["N", 0.5, 0.0, 0.5162], ["N", 0.6667, 0.3333, 0.5162], ["N", 0.8333, 0.6667, 0.5162], ["N", 0.8333, 0.1667, 0.5162], ["Ga", 0.0, 0.5, 0.4755], ["Ga", 0.1667, 0.8333, 0.4755], ["Ga", 0.0, 0.0, 0.4755], ["Ga", 0.1667, 0.3333, 0.4755], ["Ga", 0.3333, 0.6667, 0.4755], ["Ga", 0.3333, 0.1667, 0.4755], ["Ga", 0.5, 0.5, 0.4755], ["Ga", 0.6667, 0.8333, 0.4755], ["Ga", 0.5, 0.0, 0.4755], ["Ga", 0.6667, 0.3333, 0.4755], ["Ga", 0.8333, 0.6667, 0.4755], ["Ga", 0.8333, 0.1667, 0.4755], ["N", 0.1667, 0.6667, 0.4622], ["N", 0.3333, 1.0, 0.4622], ["N", 0.1667, 0.1667, 0.4622], ["N", 0.3333, 0.5, 0.4622], ["N", 0.5, 0.8333, 0.4622], ["N", 0.5, 0.3333, 0.4622], ["N", 0.6667, 0.6667, 0.4622], ["N", 0.8333, 1.0, 0.4622], ["N", 0.6667, 0.1667, 0.4622], ["N", 0.8333, 0.5, 0.4622], ["N", 0.0, 0.8333, 0.4622], ["N", 1.0, 0.3333, 0.4622], ["Ga", 0.1667, 0.6667, 0.4215], ["Ga", 0.3333, 1.0, 0.4215], ["Ga", 0.1667, 0.1667, 0.4215], ["Ga", 0.3333, 0.5, 0.4215], ["Ga", 0.5, 0.8333, 0.4215], ["Ga", 0.5, 0.3333, 0.4215], ["Ga", 0.6667, 0.6667, 0.4215], ["Ga", 0.8333, 1.0, 0.4215], ["Ga", 0.6667, 0.1667, 0.4215], ["Ga", 0.8333, 0.5, 0.4215], ["Ga", 0.0, 0.8333, 0.4215], ["Ga", 1.0, 0.3333, 0.4215], ["N", 0.0, 0.5, 0.4082], ["N", 0.1667, 0.8333, 0.4082], ["N", 0.0, 0.0, 0.4082], ["N", 0.1667, 0.3333, 0.4082], ["N", 0.3333, 0.6667, 0.4082], ["N", 0.3333, 0.1667, 0.4082], ["N", 0.5, 0.5, 0.4082], ["N", 0.6667, 0.8333, 0.4082], ["N", 0.5, 0.0, 0.4082], ["N", 0.6667, 0.3333, 0.4082], ["N", 0.8333, 0.6667, 0.4082], ["N", 0.8333, 0.1667, 0.4082], ["Ga", 0.0, 0.5, 0.3675], ["Ga", 0.1667, 0.8333, 0.3675], ["Ga", 0.0, 0.0, 0.3675], ["Ga", 0.1667, 0.3333, 0.3675], ["Ga", 0.3333, 0.6667, 0.3675], ["Ga", 0.3333, 0.1667, 0.3675], ["Ga", 0.5, 0.5, 0.3675], ["Ga", 0.6667, 0.8333, 0.3675], ["Ga", 0.5, 0.0, 0.3675], ["Ga", 0.6667, 0.3333, 0.3675], ["Ga", 0.8333, 0.6667, 0.3675], ["Ga", 0.8333, 0.1667, 0.3675], ["N", 0.1667, 0.6667, 0.3542], ["N", 0.3333, 1.0, 0.3542], ["N", 0.1667, 0.1667, 0.3542], ["N", 0.3333, 0.5, 0.3542], ["N", 0.5, 0.8333, 0.3542], ["N", 0.5, 0.3333, 0.3542], ["N", 0.6667, 0.6667, 0.3542], ["N", 0.8333, 1.0, 0.3542], ["N", 0.6667, 0.1667, 0.3542], ["N", 0.8333, 0.5, 0.3542], ["N", 0.0, 0.8333, 0.3542], ["N", 1.0, 0.3333, 0.3542], ["H", 0.3333, 1.0, 0.333], ["H", 0.1667, 0.1667, 0.333], ["H", 0.3333, 0.5, 0.333], ["H", 0.5, 0.8333, 0.333], ["H", 0.6667, 0.6667, 0.333], ["H", 0.6667, 0.1667, 0.333], ["H", 0.8333, 0.5, 0.333], ["H", 0.0, 0.8333, 0.333], ["H", 1.0, 0.3333, 0.333], ["Ga", 0.0022, 0.5033, 0.9998], ["Ga", 0.1752, 0.834, 0.998], ["Ga", 0.0075, 0.0025, 0.002], ["Ga", 0.1708, 0.3337, 0.9963], ["Ga", 0.3402, 0.6712, 0.0005], ["Ga", 0.3372, 0.1698, 0.0072], ["Ga", 0.5009, 0.5045, 0.0009], ["Ga", 0.6743, 0.8389, 0.0005], ["Ga", 0.5067, 0.0062, 0.9967], ["Ga", 0.6697, 0.3367, 0.9986], ["Ga", 0.8403, 0.6694, 0.9988], ["Ga", 0.8382, 0.1705, 0.0033], ["N", 0.1713, 0.6682, 0.0132], ["N", 0.3386, 0.0023, 0.0124], ["N", 0.1719, 0.173, 0.0141], ["N", 0.3324, 0.5, 0.0131], ["N", 0.5065, 0.8404, 0.0129], ["N", 0.5036, 0.3378, 0.0137], ["N", 0.6726, 0.6697, 0.0127], ["N", 0.8412, 0.0032, 0.0148], ["N", 0.6673, 0.1706, 0.0133], ["N", 0.8341, 0.5017, 0.013], ["N", 0.0074, 0.8328, 0.0129], ["N", 0.0093, 0.3391, 0.013], ["Ga", 0.167, 0.6665, 0.0537], ["Ga", 0.334, 0.9978, 0.0542], ["Ga", 0.1659, 0.1683, 0.055], ["Ga", 0.3321, 0.4994, 0.0537], ["Ga", 0.5009, 0.8344, 0.0536], ["Ga", 0.5026, 0.3357, 0.0548], ["Ga", 0.6681, 0.6675, 0.0537], ["Ga", 0.8339, 1.0, 0.0548], ["Ga", 0.6657, 0.1668, 0.0538], ["Ga", 0.8334, 0.5001, 0.0536], ["Ga", 0.0008, 0.8321, 0.0537], ["Ga", 0.0025, 0.3351, 0.0537], ["N", 0.0, 0.5, 0.0673], ["N", 0.1667, 0.8333, 0.0673], ["N", 0.0, 0.0, 0.0673], ["N", 0.1667, 0.3333, 0.0673], ["N", 0.3333, 0.6667, 0.0673], ["N", 0.3333, 0.1667, 0.0673], ["N", 0.5, 0.5, 0.0673], ["N", 0.6667, 0.8333, 0.0673], ["N", 0.5, 0.0, 0.0673], ["N", 0.6667, 0.3333, 0.0673], ["N", 0.8333, 0.6667, 0.0673], ["N", 0.8333, 0.1667, 0.0673], ["Ga", 0.0, 0.5, 0.108], ["Ga", 0.1667, 0.8333, 0.108], ["Ga", 0.0, 0.0, 0.108], ["Ga", 0.1667, 0.3333, 0.108], ["Ga", 0.3333, 0.6667, 0.108], ["Ga", 0.3333, 0.1667, 0.108], ["Ga", 0.5, 0.5, 0.108], ["Ga", 0.6667, 0.8333, 0.108], ["Ga", 0.5, 0.0, 0.108], ["Ga", 0.6667, 0.3333, 0.108], ["Ga", 0.8333, 0.6667, 0.108], ["Ga", 0.8333, 0.1667, 0.108], ["N", 0.1667, 0.6667, 0.1213], ["N", 0.3333, 1.0, 0.1213], ["N", 0.1667, 0.1667, 0.1213], ["N", 0.3333, 0.5, 0.1213], ["N", 0.5, 0.8333, 0.1213], ["N", 0.5, 0.3333, 0.1213], ["N", 0.6667, 0.6667, 0.1213], ["N", 0.8333, 1.0, 0.1213], ["N", 0.6667, 0.1667, 0.1213], ["N", 0.8333, 0.5, 0.1213], ["N", 0.0, 0.8333, 0.1213], ["N", 1.0, 0.3333, 0.1213], ["Ga", 0.1667, 0.6667, 0.162], ["Ga", 0.3333, 1.0, 0.162], ["Ga", 0.1667, 0.1667, 0.162], ["Ga", 0.3333, 0.5, 0.162], ["Ga", 0.5, 0.8333, 0.162], ["Ga", 0.5, 0.3333, 0.162], ["Ga", 0.6667, 0.6667, 0.162], ["Ga", 0.8333, 1.0, 0.162], ["Ga", 0.6667, 0.1667, 0.162], ["Ga", 0.8333, 0.5, 0.162], ["Ga", 0.0, 0.8333, 0.162], ["Ga", 1.0, 0.3333, 0.162], ["N", 0.0, 0.5, 0.1754], ["N", 0.1667, 0.8333, 0.1754], ["N", 0.0, 0.0, 0.1754], ["N", 0.1667, 0.3333, 0.1754], ["N", 0.3333, 0.6667, 0.1754], ["N", 0.3333, 0.1667, 0.1754], ["N", 0.5, 0.5, 0.1754], ["N", 0.6667, 0.8333, 0.1754], ["N", 0.5, 0.0, 0.1754], ["N", 0.6667, 0.3333, 0.1754], ["N", 0.8333, 0.6667, 0.1754], ["N", 0.8333, 0.1667, 0.1754], ["Ga", 0.0, 0.5, 0.2161], ["Ga", 0.1667, 0.8333, 0.2161], ["Ga", 0.0, 0.0, 0.2161], ["Ga", 0.1667, 0.3333, 0.2161], ["Ga", 0.3333, 0.6667, 0.2161], ["Ga", 0.3333, 0.1667, 0.2161], ["Ga", 0.5, 0.5, 0.2161], ["Ga", 0.6667, 0.8333, 0.2161], ["Ga", 0.5, 0.0, 0.2161], ["Ga", 0.6667, 0.3333, 0.2161], ["Ga", 0.8333, 0.6667, 0.2161], ["Ga", 0.8333, 0.1667, 0.2161], ["N", 0.1667, 0.6667, 0.2294], ["N", 0.3333, 1.0, 0.2294], ["N", 0.1667, 0.1667, 0.2294], ["N", 0.3333, 0.5, 0.2294], ["N", 0.5, 0.8333, 0.2294], ["N", 0.5, 0.3333, 0.2294], ["N", 0.6667, 0.6667, 0.2294], ["N", 0.8333, 1.0, 0.2294], ["N", 0.6667, 0.1667, 0.2294], ["N", 0.8333, 0.5, 0.2294], ["N", 0.0, 0.8333, 0.2294], ["N", 1.0, 0.3333, 0.2294], ["H", 0.3333, 1.0, 0.2506], ["H", 0.1667, 0.1667, 0.2506], ["H", 0.3333, 0.5, 0.2506], ["H", 0.5, 0.8333, 0.2506], ["H", 0.6667, 0.6667, 0.2506], ["H", 0.6667, 0.1667, 0.2506], ["H", 0.8333, 0.5, 0.2506], ["H", 0.0, 0.8333, 0.2506], ["H", 1.0, 0.3333, 0.2506], ["O", 0.7596, 0.6987, 0.903], ["O", 0.4596, 0.5258, 0.9057], ["O", 0.8305, 0.3212, 0.6698], ["Y", 0.3653, 0.1255, 0.7092], ["Hf", 0.8146, 0.6146, 0.8705], ["Y", 0.6487, 0.5252, 0.9365], ["N", 0.0393, 0.3511, 0.861], ["O", 0.6717, 0.1505, 0.8026], ["Y", 0.6915, 0.7819, 0.7608], ["O", 0.5368, 0.1821, 0.6777], ["N", 0.3307, 0.1732, 0.9159], ["N", 0.0782, 0.7141, 0.7276], ["Hf", 0.0472, 0.8725, 0.7227], ["Hf", 0.5415, 0.4271, 0.7546], ["N", 0.7626, 0.9236, 0.7974], ["O", 0.3011, 0.6552, 0.7245], ["O", 0.66, 0.3092, 0.6223], ["Y", 0.2747, 0.7987, 0.7535], ["Y", 0.2059, 0.1749, 0.7712], ["N", 0.5139, 0.0088, 0.9569], ["O", 0.4031, 0.1346, 0.8552], ["O", 0.0642, 0.9105, 0.917], ["O", 0.7225, 0.7114, 0.8488], ["N", 0.0694, 0.0928, 0.8668], ["Y", 0.1684, 0.1639, 0.6517], ["O", 0.443, 0.89, 0.784], ["O", 0.2017, 0.9992, 0.7482], ["Hf", 0.1446, 0.1334, 0.9329], ["Hf", 0.3319, 0.8552, 0.6354], ["Hf", 0.1467, 0.6449, 0.6943], ["O", 0.5173, 0.4903, 0.62], ["O", 0.9914, 0.9929, 0.6241], ["O", 0.9926, 0.6465, 0.6715], ["Y", 0.4384, 0.3281, 0.8812], ["N", 0.1755, 0.319, 0.9551], ["O", 0.7139, 0.8694, 0.9628], ["Y", 0.5536, 0.2003, 0.928], ["Y", 0.8375, 0.4984, 0.6422], ["Hf", 0.6684, 0.1461, 0.65], ["N", 0.1777, 0.3419, 0.6273], ["O", 0.8367, 0.1763, 0.9658], ["O", 0.0516, 0.0079, 0.9652], ["Y", 0.903, 0.9235, 0.8365], ["Y", 0.8921, 0.1452, 0.7848], ["Hf", 0.3307, 0.5096, 0.9379], ["N", 0.3115, 0.8026, 0.6743], ["O", 0.5324, 0.5912, 0.7326], ["O", 0.136, 0.4594, 0.6827], ["O", 0.8512, 0.6786, 0.959], ["O", 0.3304, 0.6949, 0.6176], ["N", 0.832, 0.1549, 0.6253], ["O", 0.3718, 0.679, 0.9621], ["O", 0.0082, 0.1359, 0.7478], ["Y", 0.8708, 0.8638, 0.9358], ["Y", 0.0058, 0.8264, 0.6497], ["O", 0.3374, 0.325, 0.7395], ["O", 0.6354, 0.3939, 0.9024], ["Y", 0.5508, 0.2448, 0.8229], ["O", 0.9832, 0.5048, 0.9617], ["O", 0.6545, 0.4475, 0.8455], ["O", 0.9889, 0.785, 0.8547], ["O", 0.5117, 0.013, 0.6212], ["Y", 0.455, 0.6224, 0.6382], ["Y", 0.9793, 0.3398, 0.9383], ["O", 0.6808, 0.4776, 0.6741], ["Y", 0.4984, 0.8417, 0.7011], ["Y", 0.3283, 0.4717, 0.7089], ["Y", 0.6978, 0.6485, 0.6989], ["Hf", 0.8043, 0.9678, 0.6465], ["O", 0.4871, 0.5081, 0.963], ["O", 0.2123, 0.8185, 0.9609], ["O", 0.9493, 0.5717, 0.892], ["O", 0.7194, 0.511, 0.7315], ["Y", 0.1371, 0.5717, 0.8773], ["Y", 0.7255, 0.3473, 0.7087], ["Y", 0.5417, 0.5604, 0.8252], ["O", 0.8321, 0.8312, 0.6709], ["O", 0.7542, 0.1887, 0.9142], ["O", 0.3268, 0.1575, 0.6239], ["Y", 0.8805, 0.1476, 0.8812], ["O", 0.6156, 0.5819, 0.7837], ["N", 0.0707, 0.1641, 0.8071], ["O", 0.0007, 0.4734, 0.6217], ["O", 0.8502, 0.8252, 0.7291], ["O", 0.4174, 0.9604, 0.7263], ["O", 0.3567, 0.391, 0.8452], ["O", 0.4747, 0.7112, 0.8414], ["O", 0.7926, 0.2208, 0.735], ["Y", 0.5877, 0.7463, 0.8813], ["O", 0.1641, 0.8427, 0.6192], ["O", 0.5416, 0.2434, 0.7377], ["N", 0.5512, 0.8652, 0.9133], ["O", 0.4473, 0.2895, 0.7894], ["O", 0.8563, 0.6756, 0.6204], ["Hf", 0.1476, 0.2667, 0.8436], ["O", 0.2469, 0.8144, 0.9004], ["Y", 0.5884, 0.0803, 0.7572], ["Y", 0.8574, 0.0894, 0.7134], ["Hf", 0.3687, 0.8197, 0.9337], ["O", 0.9364, 0.0877, 0.9213], ["O", 0.7405, 0.967, 0.8574], ["Hf", 0.6892, 0.016, 0.9408], ["Y", 0.1906, 0.9701, 0.8795], ["O", 0.649, 0.8164, 0.6219], ["O", 0.3412, 0.2952, 0.6813], ["O", 0.9797, 0.1512, 0.6718], ["O", 0.6407, 0.3468, 0.961], ["O", 0.4953, 0.6413, 0.6813], ["O", 0.1421, 0.9797, 0.6872], ["Hf", 0.0147, 0.3345, 0.6485], ["Y", 0.4989, 0.3267, 0.6486], ["N", 0.1866, 0.5492, 0.9191], ["Y", 0.5866, 0.9194, 0.8202], ["Y", 0.0437, 0.6879, 0.9327], ["N", 0.6785, 0.998, 0.6739], ["O", 0.6577, 0.9326, 0.7359]]}, "structure_after_r2scan": {"lattice_angstrom": [[9.567, 5.524, 0.0], [-9.567, 5.524, 0.0], [0.0, 0.0, 48.081]], "sites_fractional": [["Ga", 0.0004, 0.4946, 0.5832], ["Ga", 0.1629, 0.8331, 0.5808], ["Ga", 0.9982, 0.0004, 0.5847], ["Ga", 0.1656, 0.3317, 0.5867], ["Ga", 0.3322, 0.6658, 0.5801], ["Ga", 0.3302, 0.1638, 0.5858], ["Ga", 0.5009, 0.4987, 0.5837], ["Ga", 0.6643, 0.8305, 0.5834], ["Ga", 0.5048, 0.0045, 0.5817], ["Ga", 0.6641, 0.3283, 0.5832], ["Ga", 0.8338, 0.6695, 0.5832], ["Ga", 0.834, 0.165, 0.5862], ["N", 0.163, 0.6648, 0.5695], ["N", 0.3345, 0.0009, 0.5702], ["N", 0.1659, 0.1658, 0.5715], ["N", 0.3326, 0.4978, 0.5705], ["N", 0.5, 0.8349, 0.5695], ["N", 0.4977, 0.3295, 0.5708], ["N", 0.6658, 0.6649, 0.57], ["N", 0.8326, 0.999, 0.5707], ["N", 0.6707, 0.1673, 0.5698], ["N", 0.8324, 0.4985, 0.5711], ["N", 0.9989, 0.8363, 0.5696], ["N", 0.0001, 0.3291, 0.5704], ["Ga", 0.1655, 0.6659, 0.529], ["Ga", 0.334, 0.0014, 0.5295], ["Ga", 0.1666, 0.1669, 0.5306], ["Ga", 0.3326, 0.4981, 0.5298], ["Ga", 0.5009, 0.8342, 0.5291], ["Ga", 0.4993, 0.3324, 0.5301], ["Ga", 0.6665, 0.6665, 0.5296], ["Ga", 0.8339, 0.0007, 0.5302], ["Ga", 0.6685, 0.1672, 0.5295], ["Ga", 0.8333, 0.4998, 0.53], ["Ga", 0.9992, 0.8344, 0.5293], ["Ga", 0.0002, 0.3319, 0.5302], ["N", 0.0, 0.5, 0.5162], ["N", 0.1667, 0.8333, 0.5162], ["N", 0.0, 0.0, 0.5162], ["N", 0.1667, 0.3333, 0.5162], ["N", 0.3333, 0.6667, 0.5162], ["N", 0.3333, 0.1667, 0.5162], ["N", 0.5, 0.5, 0.5162], ["N", 0.6667, 0.8333, 0.5162], ["N", 0.5, 0.0, 0.5162], ["N", 0.6667, 0.3333, 0.5162], ["N", 0.8333, 0.6667, 0.5162], ["N", 0.8333, 0.1667, 0.5162], ["Ga", 0.0, 0.5, 0.4755], ["Ga", 0.1667, 0.8333, 0.4755], ["Ga", 0.0, 0.0, 0.4755], ["Ga", 0.1667, 0.3333, 0.4755], ["Ga", 0.3333, 0.6667, 0.4755], ["Ga", 0.3333, 0.1667, 0.4755], ["Ga", 0.5, 0.5, 0.4755], ["Ga", 0.6667, 0.8333, 0.4755], ["Ga", 0.5, 0.0, 0.4755], ["Ga", 0.6667, 0.3333, 0.4755], ["Ga", 0.8333, 0.6667, 0.4755], ["Ga", 0.8333, 0.1667, 0.4755], ["N", 0.1667, 0.6667, 0.4622], ["N", 0.3333, 1.0, 0.4622], ["N", 0.1667, 0.1667, 0.4622], ["N", 0.3333, 0.5, 0.4622], ["N", 0.5, 0.8333, 0.4622], ["N", 0.5, 0.3333, 0.4622], ["N", 0.6667, 0.6667, 0.4622], ["N", 0.8333, 1.0, 0.4622], ["N", 0.6667, 0.1667, 0.4622], ["N", 0.8333, 0.5, 0.4622], ["N", 0.0, 0.8333, 0.4622], ["N", 1.0, 0.3333, 0.4622], ["Ga", 0.1667, 0.6667, 0.4215], ["Ga", 0.3333, 1.0, 0.4215], ["Ga", 0.1667, 0.1667, 0.4215], ["Ga", 0.3333, 0.5, 0.4215], ["Ga", 0.5, 0.8333, 0.4215], ["Ga", 0.5, 0.3333, 0.4215], ["Ga", 0.6667, 0.6667, 0.4215], ["Ga", 0.8333, 1.0, 0.4215], ["Ga", 0.6667, 0.1667, 0.4215], ["Ga", 0.8333, 0.5, 0.4215], ["Ga", 0.0, 0.8333, 0.4215], ["Ga", 1.0, 0.3333, 0.4215], ["N", 0.0, 0.5, 0.4082], ["N", 0.1667, 0.8333, 0.4082], ["N", 0.0, 0.0, 0.4082], ["N", 0.1667, 0.3333, 0.4082], ["N", 0.3333, 0.6667, 0.4082], ["N", 0.3333, 0.1667, 0.4082], ["N", 0.5, 0.5, 0.4082], ["N", 0.6667, 0.8333, 0.4082], ["N", 0.5, 0.0, 0.4082], ["N", 0.6667, 0.3333, 0.4082], ["N", 0.8333, 0.6667, 0.4082], ["N", 0.8333, 0.1667, 0.4082], ["Ga", 0.0, 0.5, 0.3675], ["Ga", 0.1667, 0.8333, 0.3675], ["Ga", 0.0, 0.0, 0.3675], ["Ga", 0.1667, 0.3333, 0.3675], ["Ga", 0.3333, 0.6667, 0.3675], ["Ga", 0.3333, 0.1667, 0.3675], ["Ga", 0.5, 0.5, 0.3675], ["Ga", 0.6667, 0.8333, 0.3675], ["Ga", 0.5, 0.0, 0.3675], ["Ga", 0.6667, 0.3333, 0.3675], ["Ga", 0.8333, 0.6667, 0.3675], ["Ga", 0.8333, 0.1667, 0.3675], ["N", 0.1667, 0.6667, 0.3542], ["N", 0.3333, 1.0, 0.3542], ["N", 0.1667, 0.1667, 0.3542], ["N", 0.3333, 0.5, 0.3542], ["N", 0.5, 0.8333, 0.3542], ["N", 0.5, 0.3333, 0.3542], ["N", 0.6667, 0.6667, 0.3542], ["N", 0.8333, 1.0, 0.3542], ["N", 0.6667, 0.1667, 0.3542], ["N", 0.8333, 0.5, 0.3542], ["N", 0.0, 0.8333, 0.3542], ["N", 1.0, 0.3333, 0.3542], ["H", 0.3333, 1.0, 0.333], ["H", 0.1667, 0.1667, 0.333], ["H", 0.3333, 0.5, 0.333], ["H", 0.5, 0.8333, 0.333], ["H", 0.6667, 0.6667, 0.333], ["H", 0.6667, 0.1667, 0.333], ["H", 0.8333, 0.5, 0.333], ["H", 0.0, 0.8333, 0.333], ["H", 1.0, 0.3333, 0.333], ["Ga", 0.9978, 0.5007, 0.9991], ["Ga", 0.1705, 0.8314, 0.9979], ["Ga", 0.003, 0.0001, 0.0021], ["Ga", 0.1658, 0.3323, 0.9961], ["Ga", 0.3362, 0.6689, 0.0006], ["Ga", 0.3341, 0.1684, 0.007], ["Ga", 0.4963, 0.5023, 0.0013], ["Ga", 0.6699, 0.8371, 0.0005], ["Ga", 0.5013, 0.0028, 0.9965], ["Ga", 0.6652, 0.334, 0.9983], ["Ga", 0.8355, 0.6679, 0.9988], ["Ga", 0.8339, 0.1682, 0.0019], ["N", 0.167, 0.6657, 0.0131], ["N", 0.3342, 1.0, 0.0124], ["N", 0.1683, 0.1712, 0.0139], ["N", 0.3281, 0.4978, 0.0135], ["N", 0.5028, 0.8383, 0.0131], ["N", 0.5006, 0.3363, 0.0139], ["N", 0.6687, 0.6684, 0.0129], ["N", 0.8375, 0.0021, 0.0145], ["N", 0.6637, 0.1683, 0.013], ["N", 0.8303, 0.4999, 0.0128], ["N", 0.0037, 0.8309, 0.013], ["N", 0.0038, 0.3363, 0.0127], ["Ga", 0.1663, 0.666, 0.0535], ["Ga", 0.3336, 0.9975, 0.054], ["Ga", 0.1655, 0.1684, 0.0547], ["Ga", 0.3314, 0.4991, 0.0537], ["Ga", 0.5005, 0.8344, 0.0535], ["Ga", 0.5023, 0.3355, 0.0547], ["Ga", 0.6678, 0.6675, 0.0537], ["Ga", 0.8334, 0.0002, 0.0545], ["Ga", 0.6654, 0.1667, 0.0534], ["Ga", 0.833, 0.5, 0.0533], ["Ga", 0.0005, 0.8318, 0.0536], ["Ga", 0.0016, 0.3346, 0.0533], ["N", 0.0, 0.5, 0.0673], ["N", 0.1667, 0.8333, 0.0673], ["N", 0.0, 0.0, 0.0673], ["N", 0.1667, 0.3333, 0.0673], ["N", 0.3333, 0.6667, 0.0673], ["N", 0.3333, 0.1667, 0.0673], ["N", 0.5, 0.5, 0.0673], ["N", 0.6667, 0.8333, 0.0673], ["N", 0.5, 0.0, 0.0673], ["N", 0.6667, 0.3333, 0.0673], ["N", 0.8333, 0.6667, 0.0673], ["N", 0.8333, 0.1667, 0.0673], ["Ga", 0.0, 0.5, 0.108], ["Ga", 0.1667, 0.8333, 0.108], ["Ga", 0.0, 0.0, 0.108], ["Ga", 0.1667, 0.3333, 0.108], ["Ga", 0.3333, 0.6667, 0.108], ["Ga", 0.3333, 0.1667, 0.108], ["Ga", 0.5, 0.5, 0.108], ["Ga", 0.6667, 0.8333, 0.108], ["Ga", 0.5, 0.0, 0.108], ["Ga", 0.6667, 0.3333, 0.108], ["Ga", 0.8333, 0.6667, 0.108], ["Ga", 0.8333, 0.1667, 0.108], ["N", 0.1667, 0.6667, 0.1213], ["N", 0.3333, 1.0, 0.1213], ["N", 0.1667, 0.1667, 0.1213], ["N", 0.3333, 0.5, 0.1213], ["N", 0.5, 0.8333, 0.1213], ["N", 0.5, 0.3333, 0.1213], ["N", 0.6667, 0.6667, 0.1213], ["N", 0.8333, 1.0, 0.1213], ["N", 0.6667, 0.1667, 0.1213], ["N", 0.8333, 0.5, 0.1213], ["N", 0.0, 0.8333, 0.1213], ["N", 1.0, 0.3333, 0.1213], ["Ga", 0.1667, 0.6667, 0.162], ["Ga", 0.3333, 1.0, 0.162], ["Ga", 0.1667, 0.1667, 0.162], ["Ga", 0.3333, 0.5, 0.162], ["Ga", 0.5, 0.8333, 0.162], ["Ga", 0.5, 0.3333, 0.162], ["Ga", 0.6667, 0.6667, 0.162], ["Ga", 0.8333, 1.0, 0.162], ["Ga", 0.6667, 0.1667, 0.162], ["Ga", 0.8333, 0.5, 0.162], ["Ga", 0.0, 0.8333, 0.162], ["Ga", 1.0, 0.3333, 0.162], ["N", 0.0, 0.5, 0.1754], ["N", 0.1667, 0.8333, 0.1754], ["N", 0.0, 0.0, 0.1754], ["N", 0.1667, 0.3333, 0.1754], ["N", 0.3333, 0.6667, 0.1754], ["N", 0.3333, 0.1667, 0.1754], ["N", 0.5, 0.5, 0.1754], ["N", 0.6667, 0.8333, 0.1754], ["N", 0.5, 0.0, 0.1754], ["N", 0.6667, 0.3333, 0.1754], ["N", 0.8333, 0.6667, 0.1754], ["N", 0.8333, 0.1667, 0.1754], ["Ga", 0.0, 0.5, 0.2161], ["Ga", 0.1667, 0.8333, 0.2161], ["Ga", 0.0, 0.0, 0.2161], ["Ga", 0.1667, 0.3333, 0.2161], ["Ga", 0.3333, 0.6667, 0.2161], ["Ga", 0.3333, 0.1667, 0.2161], ["Ga", 0.5, 0.5, 0.2161], ["Ga", 0.6667, 0.8333, 0.2161], ["Ga", 0.5, 0.0, 0.2161], ["Ga", 0.6667, 0.3333, 0.2161], ["Ga", 0.8333, 0.6667, 0.2161], ["Ga", 0.8333, 0.1667, 0.2161], ["N", 0.1667, 0.6667, 0.2294], ["N", 0.3333, 1.0, 0.2294], ["N", 0.1667, 0.1667, 0.2294], ["N", 0.3333, 0.5, 0.2294], ["N", 0.5, 0.8333, 0.2294], ["N", 0.5, 0.3333, 0.2294], ["N", 0.6667, 0.6667, 0.2294], ["N", 0.8333, 1.0, 0.2294], ["N", 0.6667, 0.1667, 0.2294], ["N", 0.8333, 0.5, 0.2294], ["N", 0.0, 0.8333, 0.2294], ["N", 1.0, 0.3333, 0.2294], ["H", 0.3333, 1.0, 0.2506], ["H", 0.1667, 0.1667, 0.2506], ["H", 0.3333, 0.5, 0.2506], ["H", 0.5, 0.8333, 0.2506], ["H", 0.6667, 0.6667, 0.2506], ["H", 0.6667, 0.1667, 0.2506], ["H", 0.8333, 0.5, 0.2506], ["H", 0.0, 0.8333, 0.2506], ["H", 1.0, 0.3333, 0.2506], ["O", 0.7501, 0.6889, 0.9039], ["O", 0.4511, 0.5154, 0.9064], ["O", 0.8268, 0.3219, 0.6702], ["Y", 0.3666, 0.118, 0.712], ["Hf", 0.7887, 0.5858, 0.8723], ["Y", 0.6373, 0.519, 0.9366], ["N", 0.029, 0.3426, 0.8653], ["O", 0.656, 0.1405, 0.8029], ["Y", 0.6858, 0.7791, 0.7615], ["O", 0.5328, 0.1869, 0.6793], ["N", 0.3206, 0.1696, 0.9157], ["N", 0.0734, 0.729, 0.7256], ["Hf", 0.0416, 0.8881, 0.7239], ["Hf", 0.5405, 0.4273, 0.7546], ["N", 0.7652, 0.9262, 0.7979], ["O", 0.287, 0.6554, 0.7248], ["O", 0.6564, 0.3111, 0.6223], ["Y", 0.2612, 0.8018, 0.7539], ["Y", 0.2049, 0.1827, 0.7706], ["N", 0.4987, 0.0003, 0.9566], ["O", 0.383, 0.121, 0.8549], ["O", 0.0535, 0.9124, 0.9164], ["O", 0.6935, 0.679, 0.8506], ["N", 0.0442, 0.0732, 0.8596], ["Y", 0.1652, 0.166, 0.6526], ["O", 0.4365, 0.8807, 0.7835], ["O", 0.1993, 0.9934, 0.7512], ["Hf", 0.136, 0.129, 0.9335], ["Hf", 0.3345, 0.8454, 0.635], ["Hf", 0.1438, 0.6525, 0.6938], ["O", 0.4982, 0.4919, 0.6219], ["O", 0.9911, 0.9952, 0.6244], ["O", 0.9911, 0.6461, 0.6702], ["Y", 0.4276, 0.3189, 0.8806], ["N", 0.1651, 0.317, 0.9552], ["O", 0.705, 0.867, 0.9629], ["Y", 0.5403, 0.1926, 0.9274], ["Y", 0.8337, 0.5008, 0.6421], ["Hf", 0.6616, 0.1436, 0.6505], ["N", 0.1644, 0.3365, 0.6261], ["O", 0.8267, 0.1706, 0.9645], ["O", 0.0394, 0.0022, 0.9652], ["Y", 0.87, 0.8881, 0.8371], ["Y", 0.8905, 0.1486, 0.7812], ["Hf", 0.3236, 0.5056, 0.9382], ["N", 0.3061, 0.8135, 0.6746], ["O", 0.5239, 0.5867, 0.7342], ["O", 0.1526, 0.477, 0.6782], ["O", 0.8407, 0.6769, 0.9593], ["O", 0.3325, 0.6818, 0.6189], ["N", 0.8256, 0.1551, 0.6258], ["O", 0.3628, 0.6729, 0.9627], ["O", 0.0015, 0.1081, 0.7461], ["Y", 0.8587, 0.8611, 0.9348], ["Y", 0.0119, 0.8307, 0.6502], ["O", 0.339, 0.3108, 0.7361], ["O", 0.629, 0.3913, 0.9018], ["Y", 0.5305, 0.2284, 0.8222], ["O", 0.9736, 0.4968, 0.9613], ["O", 0.6306, 0.4221, 0.8457], ["O", 0.9647, 0.7554, 0.856], ["O", 0.5069, 0.0142, 0.6216], ["Y", 0.3565, 0.5341, 0.645], ["Y", 0.9676, 0.3333, 0.9362], ["O", 0.6799, 0.4782, 0.6745], ["Y", 0.4922, 0.8387, 0.7006], ["Y", 0.3237, 0.4767, 0.711], ["Y", 0.6893, 0.6491, 0.6981], ["Hf", 0.8002, 0.963, 0.646], ["O", 0.4782, 0.503, 0.9637], ["O", 0.1983, 0.8119, 0.9606], ["O", 0.9299, 0.552, 0.8949], ["O", 0.7134, 0.509, 0.731], ["Y", 0.1197, 0.5677, 0.8779], ["Y", 0.7235, 0.3456, 0.7093], ["Y", 0.5196, 0.5385, 0.8239], ["O", 0.8402, 0.8394, 0.6727], ["O", 0.7366, 0.1735, 0.9132], ["O", 0.3227, 0.1612, 0.6244], ["Y", 0.8643, 0.1314, 0.8802], ["O", 0.6198, 0.5809, 0.7841], ["N", 0.0885, 0.2374, 0.8009], ["O", 0.9936, 0.4717, 0.6214], ["O", 0.8381, 0.8161, 0.7297], ["O", 0.4148, 0.9605, 0.7272], ["O", 0.3384, 0.3822, 0.8471], ["O", 0.4615, 0.6991, 0.8394], ["O", 0.7987, 0.216, 0.7365], ["Y", 0.5642, 0.7293, 0.8805], ["O", 0.1696, 0.8418, 0.6196], ["O", 0.5462, 0.2407, 0.7405], ["N", 0.5325, 0.8508, 0.9135], ["O", 0.4355, 0.2995, 0.7907], ["O", 0.8592, 0.6818, 0.6208], ["Hf", 0.1317, 0.2665, 0.842], ["O", 0.2259, 0.8067, 0.8995], ["Y", 0.5868, 0.0711, 0.7575], ["Y", 0.8499, 0.0774, 0.7122], ["Hf", 0.3465, 0.8013, 0.9322], ["O", 0.94, 0.0921, 0.9196], ["O", 0.7193, 0.9411, 0.8584], ["Hf", 0.6686, 0.0046, 0.9404], ["Y", 0.1704, 0.9597, 0.8777], ["O", 0.6612, 0.8303, 0.621], ["O", 0.3391, 0.3434, 0.675], ["O", 0.9797, 0.1587, 0.6725], ["O", 0.629, 0.3388, 0.9609], ["O", 0.4843, 0.643, 0.6829], ["O", 0.1466, 0.9992, 0.689], ["Hf", 0.0011, 0.3285, 0.648], ["Y", 0.4987, 0.3303, 0.6485], ["N", 0.1896, 0.5614, 0.9197], ["Y", 0.5794, 0.9116, 0.8195], ["Y", 0.0271, 0.6834, 0.9329], ["N", 0.6743, 0.9982, 0.6741], ["O", 0.6503, 0.9257, 0.7354]]}, "definitions": "The barrier for holes is the channel's valence edge less the insulator's, and that for electrons is the insulator's conduction edge less the channel's. By our own rule, the glass's valence edge passes over one filled level for every 20 anions, which in oxides usually puts it 0.2 to 0.7 eV under the highest, and with nitrogen can put it further. Its conduction edge passes over up to as many empty levels that are spread over fewer than ten atoms.", "run_times": ["r²SCAN and HSE06 on the channel's crystal (4 atoms): 11 s on 16 vCPUs (Intel Xeon).", "melt, quench and vibrations of the glass with PET-MAD, 6 runs (100 atoms): 1,545 to 2,049 s each on 4 vCPUs (AMD EPYC).", "r²SCAN relaxation of the glass in the DFT code, 6 runs (100 atoms): 131 to 316 s each on 16 vCPUs (AMD EPYC, Intel Xeon).", "levels of the glass in the DFT code, once with HSE06 and twice with dielectric-dependent PBE0, 6 runs (100 atoms): 417 to 570 s each on 16 vCPUs (Intel Xeon).", "melt and quench of the insulator on the channel with PET-MAD, 10 runs (284 atoms): 1,032 to 2,130 s each on 16 vCPUs (AMD EPYC, Intel Xeon).", "r²SCAN relaxation of the stack in the DFT code, 10 runs (374 atoms): 495 to 1,016 s each on 16 vCPUs (AMD EPYC, Intel Xeon)."]}